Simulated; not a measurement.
{"formula": "NH4I3", "space_group": "Pnma", "property": "effective masses", "method": {"name": "r²SCAN+rVV10 without spin–orbit coupling or phonons, as the bare bands' conductivity masses, averaged over each edge's carriers at 300 K", "program": "The DFT code and BoltzTraP2 26.3.1"}, "notes": ["A carrier's mass is the harmonic mean over directions.", "The distance to the next band is the least at one k-point, among the states within 0.1 eV of the edge.", "Spin–orbit coupling on its heavy atoms can change the masses markedly.", "Coordinates of k are in the reciprocal axes of the conventional cell.", "The remaining notes are on the crystal's structure and ground state.", "With spin–orbit coupling a gap in r²SCAN+rVV10 is usually too narrow, so it needn't be nearer the real one than the gap without."], "caution": "Some of these results are doubtful; see the notes after them.", "structure": {"cell": {"a": 10.712, "b": 6.556, "c": 9.499}, "sites": [["N", "4c", 0.1582, 0.25, 0.0189], ["H", "4c", 0.0693, 0.25, 0.0605], ["H", "4c", 0.2223, 0.25, 0.1], ["H", "8d", 0.1698, 0.1217, 0.9579], ["I", "4c", 0.1198, 0.25, 0.5473], ["I", "4c", 0.342, 0.25, 0.3376], ["I", "4c", 0.4172, 0.25, 0.7618]], "relaxed_in": "r²SCAN+rVV10", "starting_structure": "a calculated one from the Materials Project"}, "values": {"electron_mass_mₑ": 1.7, "electron_masses_by_direction_mₑ": {"along a": 1.1, "along c": 1.6, "along b": 4.7}, "electron_density_of_states_mass_mₑ": 4.2, "effective_density_of_conduction_states_at_300_K_per_cm3": 2.1e+20, "conduction_bottom_at": "zone-boundary point k = (0, 0, 0.5)", "distance_to_the_next_conduction_band_eV": 0.0, "hole_mass_mₑ": 3.5, "hole_masses_by_direction_mₑ": {"along a": 2.6, "along b": 4.0, "along c": 4.6}, "hole_density_of_states_mass_mₑ": 8.5, "effective_density_of_valence_states_at_300_K_per_cm3": 6.2e+20, "valence_top_at": "near k = (0.06, 0.37, 0.28)", "distance_to_the_next_valence_band_eV": 0.0}, "ground_state": {"method": "r²SCAN+rVV10", "program": "dft", "energy_above_hull_meV_per_atom": 0, "magnetic_order": "none"}, "notes_on_the_results": {"notes": ["Two bands meet at the conduction bottom, to within 5 meV.", "The remaining notes are on the crystal's structure and ground state.", "In our tests on crystals of molecules, so narrow a gap in r²SCAN+rVV10 was typically 25 to 40% narrower than HSE06's, which may itself be too narrow."], "on_the_method": {"known_error": "We have no test on crystals of molecules or on bands as narrow as its holes', whose masses depend strongly on the functional, and whose real carriers often hop as small polarons."}}, "run_times": {"this_property": ["r²SCAN+rVV10 single point with band energies, 6 runs (32 atoms, 16 k-points): from 7 s (bands at 24 k-points) to 56 s (bands at 320 k-points) on 16 vCPUs (AMD EPYC), summing to 3.1 min.", "r²SCAN+rVV10 single point with band energies (32 atoms, 16 k-points, bands at 2 k-points): 13 s on 4 vCPUs (AMD EPYC).", "BoltzTraP2, band interpolation and Boltzmann transport (32 atoms, 12 bands, 520 irreducible k-points): 10 s on 4 vCPUs (AMD EPYC).", "Together these used 51 vCPU-minutes."]}}